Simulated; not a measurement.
{"formula": "Y2In3NpTe6", "space_group": "C2/m", "property": "magnetic ground state among collinear orders", "method": {"name": "r²SCAN+rVV10", "program": "dft", "known_error": "On compounds of Ce, Yb and the actinides in our tests, it told rightly whether a magnet has a net moment or is an antiferromagnet in 29 of 41, and gave moments to 30 of 43 that have no magnetic order."}, "notes": ["The moments are spins alone, and a site's is that within a sphere whose radius is about 0.4 of its atom's shortest bond.", "The values with spin–orbit coupling rest on a further run, with no atom moved and the spins started along c. All the others leave it out. A small change in an actinide's spin doesn't show that the coupling matters little.", "A partly filled 5f shell has several states in r²SCAN, and a calculation can end in one that is up to 0.1 eV per atom above the lowest, with another gap and another ranking of the magnetic orders.", "The moments on neptunium are the spins alone, without the orbital moment, which opposes the spin and is usually as large or larger. The real moments on neptunium, and their order, may be quite different, or they may vanish.", "The ground state's band edges weren't searched for again with spin–orbit coupling, so its gap with that may be too wide. The ground state's two gaps alone don't show whether spin–orbit coupling has inverted the bands."], "caution": "Some of these results are doubtful; see the notes after them.", "values": {"magnetic_order": "antiferromagnetic", "kind_of_order_is_decided_in_this_method": false, "net_moment_μB_per_formula_unit": 0.0, "site_moments_μB": {"Np": [3.84, -3.84]}, "with_spin_orbit": {"sizes_of_spin_moments_μB": {"Np": 3.7}}, "without_it_on_the_same_k_points": {"sizes_of_spin_moments_μB": {"Np": 3.84}}, "list_of_orders_from_another_structure_or_filling": [{"order": "the ground state's order (spins opposed in 2/3 of the Np–Np pairs at 7.64 Å and none at 8.42 Å)", "energy_meV_per_magnetic_atom": -1.8}, {"order": "spins opposed in none of the Np–Np pairs at 7.64 Å and all at 8.42 Å", "energy_meV_per_magnetic_atom": -1.5}, {"order": "spins opposed in 2/3 of the Np–Np pairs at 7.64 Å and all at 8.42 Å", "energy_meV_per_magnetic_atom": -1.5}, {"order": "parallel spins", "energy_meV_per_magnetic_atom": 0}]}, "structure": {"cell": {"a": 7.643, "b": 13.226, "c": 8.419, "beta": 107.58}, "sites": [["Y", "4g", 0, 0.1668, 0], ["In", "2c", 0, 0, 0.5], ["In", "4h", 0, 0.3348, 0.5], ["Np", "2b", 0, 0.5, 0], ["Te", "4i", 0.2343, 0, 0.2217], ["Te", "8j", 0.2444, 0.3305, 0.2238]], "relaxed_in": "r²SCAN+rVV10", "starting_structure": "a calculated one from the Alexandria database"}, "ground_state": {"method": "r²SCAN+rVV10", "program": "dft", "energy_above_hull_meV_per_atom": null}, "notes_on_the_results": {"notes": ["By their coarse meshes of k-points, the list's energies can be several meV off.", "The runs in the list of orders had another structure, spin state or filling of the orbitals than the ground state, so their energies don't measure the coupling of its spins.", "The magnetic order is undecided, since the lowest states are too close to rank with confidence. One of them has a net moment of 4.0 μB per formula unit, and the values are for another. Spins are opposed in 2/3 of the Np–Np pairs at 7.64 Å and in none at 8.42 Å. The spins form alternating (110) layers, 6.4 Å apart. With its spins parallel, the net moment is 4.00 μB per formula unit, which counts the spin outside the spheres too. The spins lie 7.6 Å or more apart and hardly couple, so they would be paramagnetic at all but the lowest temperatures.", "This is the lowest state found from six collinear starts. The list's distances and energies, per Np, are from rougher runs with fewer k-points, on the structure to which parallel spins first relaxed. The comparison of the orders puts this state 0.5 meV per Np below parallel spins. In the rougher runs, an opposed order at −1.8 meV per Np has a gap in r²SCAN+rVV10 that is 0.11 eV wider than parallel spins'.", "Parallel spins gain 14.7 meV per Np in a state that another run of the search reached, and that their final run lacks. The comparison of the orders is with that run, which has 50% of this state's k-points. Such a coarse mesh can put its energy several meV per magnetic atom off. So the difference isn't counted as a coupling of the spins, and parallel ones may lie lower still. Much of that gain may come from another filling of the f orbitals.", "In r²SCAN+rVV10, a gap as narrow as this crystal's is often half the real one, or less."]}}